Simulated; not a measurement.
{"formula": "FeRuAl2", "space_group": "I4/mmm", "property": "Mössbauer parameters", "of": {"nucleus": "99Ru"}, "method": {"name": "r²SCAN", "program": "dft", "known_error": "In our tests its isomer shifts missed 11 measured ones by 0.06 mm/s on average, of a range of 1.9."}, "notes": ["The parameters are for atoms at rest. Velocities are for the γ ray of 89.4 keV. The coupling is eQVzz, for the excited level's tabulated quadrupole moment Q of +231 mb (Stone, IAEA, INDC(NDS)-0833, 2021).", "The hyperfine field rests on the calculated magnetic order, leaves out its orbital and dipolar parts, which can be as large, and isn't given as a value. In our tests on two oxides, with parallel spins, it was 0.9 and 2.9 times the measured one.", "The isomer shift is against Ru metal, from the density at the nucleus by a straight line that is fitted to the measured shifts of 11 sites. Four of those are complex ions, which we calculated in salts of our own choice. We haven't compared this nucleus's calculated couplings with measured ones.", "The gradients are those of the magnetic state, whose order, uneven filling of the orbitals or slight distortion can give a site a gradient or an asymmetry that the structure's symmetry forbids.", "The remaining notes are on the crystal's structure and ground state.", "r²SCAN puts the magnetic metals Cr, Fe and Co too low in energy beside many of their compounds, so one that has been made can seem unstable, most of all where that element is among its competing phases.", "r²SCAN can give a metal moments that are too large, or that the real one lacks, and can choose the wrong order."], "values": {"sites": {"Ru": {"isomer_shift_mm_per_s": -0.29, "quadrupole_coupling_mm_per_s": 0.38, "Vzz_1e21_V_per_m2": 4.96, "asymmetry": 0, "Vzz_axis": "along c", "contact_hyperfine_field_T": null}}}, "structure": {"cell": {"a": 4.019, "c": 6.47}, "sites": [["Fe", "2a", 0, 0, 0], ["Ru", "2b", 0, 0, 0.5], ["Al", "4d", 0, 0.5, 0.25]], "relaxed_in": "r²SCAN", "starting_structure": "a calculated one from the Alexandria database"}, "ground_state": {"method": "r²SCAN", "program": "dft", "energy_above_hull_meV_per_atom": 109, "magnetic_order": "antiferromagnetic"}, "notes_on_the_results": {"notes": ["At Ru the calculation gives a contact hyperfine field of size 26.9 T.", "By Löwdin's projections, Ru's d orbitals hold 7.70 electrons, and dxy + dx²−y² − (dxz + dyz)/2 − dz² is +0.01, with z along the axis of Vzz. These counts move charge from anions to cations, so they compare only between sites with like neighbours, and to about 0.03 electron. A positive imbalance makes Vzz more positive, but uneven p orbitals, which aren't counted, often outweigh it.", "The remaining notes are on the crystal's structure and ground state.", "The crystal's relaxation began in space group Fm-3m with 4 atoms in the primitive cell, and didn't keep that symmetry."]}, "run_times": {"this_property": ["r²SCAN single point with electric field gradients, 2 runs (8 atoms, spin-polarised): 2.1 min (1,694 k-points) and 2.9 min (3,600 k-points) on 4 vCPUs (Intel Xeon).", "r²SCAN single point (8 atoms, 810 k-points, spin-polarised): 52 s on 4 vCPUs (Intel Xeon).", "Together these used 23 vCPU-minutes."]}}